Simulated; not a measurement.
{"material": "amorphous SiO₂/largely crystalline HfO₂ with an oxide layer of In, at 3.6×10¹⁴ cations/cm²", "family": "thinner and thicker dipole layers between amorphous silica and largely crystalline hafnia", "design": {"dopant": "In", "codopant": null, "share": 50, "cations": 4}, "added_cations_1e14_per_cm2": {"In": 3.63}, "method": "Learned potentials made this structure. NEP89 quenched the two films, and PET-MAD relaxed them, and then, with every mass set to 25 u, melted the middle of the stack at 5000 K, held it at 3200 K for 4.5 ps, cooled it to 1400 K in 9 ps and then to 100 K, and relaxed it. r²SCAN at 500 eV (PAW, Γ point, dipole correction) then relaxed it for up to 12 steps, towards 0.12 eV/Å. Atoms tagged 0 stayed where the potentials put them, and those tagged 2 moved as one body. The undoped stacks' and crystalline oxides' values were calculated beforehand in the DFT code, with the same PAW files. A threshold shift is the vacuum step of a blank, which is the same stack with a layer of HfO₂, less this stack's. The blank's layer has as many cations as this one. What HSE06 adds to the blank is taken from a blank with eight. No cell was tested for whether bonds still join the silica to the hafnia.", "check_against_measurements": "At this dose the method failed its check. With La, Al and Y, mean shifts from the blank were 0.165 V off, where predicting no shift gives 0.166, though the three came out in the measured order. From the stack with no layer, which wasn't the check's zero, they were 0.05 V off. The measured values were interpolated or scaled from other doses, and the other elements and quantities are unchecked at this one. No measured shift was compared for In.", "limits": "There is no silicon channel, gate metal or fixed charge, and the layer was put at the interface by hand. The potentials have no explicit long-range electrostatics. PET-MAD's energies favour large dipoles more than r²SCAN's do, so it probably exaggerates differences between layers. The slab's free faces can set its gap. The melt's height is fixed by an assumed volume for each oxide, which the added thickness mostly repeats.", "note": "This is one small glass. Its step scatters from glass to glass by 0.6 to 1.2 V, depending on the layer, so only the mean of many is a prediction. A state's shares are as the DFT code divides it among the atoms, and another division would give other shares.", "zero_of_the_shifts": "The blank only adds HfO₂ to HfO₂, which should shift nothing, yet its vacuum step lies 0.21 ± 0.05 V from that of the stack with no layer, for an unknown cause. So the zero of these shifts is unsure by about that much, and those from the blank were mostly more negative than the measured ones. This layer's mean shift is negative from the blank and positive from the stack with no layer, so the calculation doesn't show which way it moves a threshold.", "threshold_shift_of_all_cells_V": {"mean": -0.152, "standard_error": 0.062, "cells": 127, "mean_from_the_stack_with_no_layer": 0.06}, "r2SCAN": {"vacuum_step_hafnia_less_silica_eV": -1.166, "slab_gap_eV": 3.682, "highest_filled_state_shares": {"O": 0.96, "Si": 0.0, "Hf": 0.04, "In": 0.0}, "lowest_empty_state_shares": {"O": 0.55, "Si": 0.07, "Hf": 0.03, "In": 0.34}, "threshold_shift_V": -1.309, "largest_force_left_eV_per_angstrom": 0.105, "dopants": {"In": {"effective_coordination_number": 4.5, "oxygen_bond_angstrom": 2.102, "share_of_its_oxygens_on_Si": 0.58, "share_of_its_oxygens_on_Hf": 0.68}}, "Si_O_Si_bridges": 39, "oxygens_on_one_Si": 18, "O_O_bonds": 0}, "structure_from_the_learned_potentials": {"cell_angstrom": [10.5, 10.5, 28.0], "elements": "O O O O O O Si Si Si O O O Si O Si Si Si Si O O O O O Si O O O Si O O Si O O O Si O O O Si O O Si O O O O O Si Si O Si O O O O O Si O O Si O Si O Si Si Si O O Si O O O O Hf Hf O Hf Hf O O Hf O O O Hf O O O O O O O Hf O Hf O O O O O Hf Hf O O O Hf Hf Hf O Hf O Hf O O O Hf O Hf O O O O O Hf O O O O O Hf O O Hf O Hf O O O Hf O O Hf Hf O In O In In O O In O O O", "tags": "1100110000001101000110000111010110110110110000010000101110000101010101111222211212222121212221212122212221121111211212122121111222121111111122121111111111", "positions_angstrom": [[3.028, 9.429, 13.36], [3.648, 5.484, 10.917], [2.245, 6.961, 6.099], [9.739, 0.756, 5.313], [2.355, 0.54, 11.326], [8.532, 0.239, 10.637], [4.377, 3.445, 6.881], [8.325, 4.834, 6.661], [2.793, 5.748, 7.028], [3.972, 4.904, 6.248], [1.731, 2.239, 8.951], [9.006, 8.667, 5.64], [5.194, 0.082, 9.252], [3.72, 0.716, 9.346], [6.05, 4.673, 8.889], [8.256, 8.681, 13.146], [5.438, 9.182, 6.717], [8.047, 7.608, 6.438], [8.058, 1.578, 7.083], [3.074, 2.919, 11.159], [3.964, 8.046, 10.375], [2.16, 9.079, 7.85], [0.265, 2.458, 6.889], [9.608, 6.411, 8.672], [4.755, 3.789, 8.441], [6.925, 3.878, 10.002], [2.137, 4.155, 18.647], [9.857, 9.984, 11.215], [3.973, 8.956, 6.042], [9.737, 6.491, 15.237], [6.451, 1.424, 6.961], [6.798, 1.901, 11.826], [10.069, 5.659, 12.851], [10.213, 9.863, 7.52], [0.256, 5.997, 11.423], [9.062, 3.088, 11.53], [1.187, 9.284, 5.442], [5.64, 6.131, 9.438], [2.897, 9.089, 14.997], [9.506, 5.06, 7.774], [9.623, 6.146, 10.263], [1.298, 5.094, 17.57], [5.422, 9.258, 8.36], [1.712, 4.614, 7.499], [3.032, 2.526, 6.767], [6.487, 8.022, 6.311], [5.645, 2.652, 6.249], [4.112, 6.568, 9.783], [9.346, 2.083, 6.223], [3.34, 6.514, 8.34], [2.411, 8.58, 6.314], [6.914, 4.845, 7.508], [7.243, 9.932, 12.796], [8.411, 7.38, 8.046], [0.483, 9.514, 10.03], [0.059, 0.386, 12.38], [2.703, 1.671, 10.154], [0.404, 7.352, 8.443], [8.251, 6.157, 5.724], [1.647, 2.975, 7.522], [6.047, 0.08, 6.157], [2.669, 4.439, 11.653], [5.942, 1.275, 8.494], [7.471, 3.364, 11.451], [10.173, 9.781, 5.899], [7.105, 0.356, 11.476], [8.738, 3.546, 5.739], [5.831, 10.285, 10.685], [0.667, 8.96, 8.464], [4.219, 9.306, 15.872], [1.187, 4.718, 11.048], [7.576, 7.254, 13.336], [10.169, 4.709, 17.452], [1.957, 4.449, 21.155], [8.954, 4.443, 21.161], [0.205, 0.308, 20.863], [0.211, 7.033, 22.256], [6.223, 4.4, 17.274], [3.573, 1.842, 14.222], [7.208, 5.558, 20.876], [7.557, 1.23, 18.641], [7.208, 0.309, 20.87], [5.46, 5.889, 22.687], [0.19, 3.03, 20.672], [3.707, 1.78, 22.256], [7.078, 0.304, 16.96], [1.955, 0.64, 22.673], [9.712, 1.194, 17.686], [5.454, 3.077, 22.641], [7.317, 5.244, 15.719], [1.966, 8.333, 22.619], [3.724, 8.282, 20.668], [0.202, 1.781, 22.255], [1.836, 5.024, 16.01], [3.715, 7.035, 22.256], [9.245, 1.261, 15.137], [8.961, 8.33, 22.633], [7.094, 4.417, 12.62], [1.961, 5.893, 22.679], [1.949, 3.08, 22.622], [5.461, 9.695, 21.152], [8.698, 6.315, 16.846], [8.957, 0.635, 22.681], [3.71, 0.309, 20.861], [5.465, 8.331, 22.631], [3.85, 2.912, 18.53], [0.407, 8.174, 18.598], [5.46, 4.444, 21.164], [7.878, 8.215, 16.684], [2.124, 0.846, 13.369], [5.575, 1.635, 18.612], [2.588, 3.341, 15.018], [5.452, 0.634, 22.679], [1.855, 10.386, 15.329], [1.436, 6.62, 18.082], [7.204, 1.781, 22.263], [7.783, 3.08, 17.573], [8.956, 9.694, 21.154], [1.267, 7.21, 11.88], [8.964, 5.887, 22.685], [3.715, 3.03, 20.675], [5.65, 9.343, 18.942], [3.712, 5.557, 20.871], [8.83, 10.011, 16.153], [9.313, 8.607, 11.876], [5.32, 4.256, 19.048], [9.256, 3.776, 14.679], [8.948, 3.078, 22.639], [7.203, 3.028, 20.678], [1.959, 9.699, 21.148], [9.171, 7.138, 18.674], [0.207, 5.556, 20.87], [7.224, 8.15, 18.614], [3.126, 1.171, 17.73], [1.233, 0.508, 17.277], [4.387, 3.646, 16.635], [8.57, 9.779, 19.032], [1.639, 9.782, 18.923], [9.63, 2.868, 16.426], [1.182, 2.457, 16.411], [0.205, 8.28, 20.67], [7.213, 7.035, 22.263], [8.241, 5.442, 13.849], [7.214, 8.279, 20.673], [4.877, 10.478, 17.375], [2.643, 4.661, 13.317], [9.621, 2.19, 13.264], [1.092, 6.283, 14.289], [9.067, 9.163, 14.434], [1.144, 2.522, 13.775], [2.477, 8.824, 11.412], [0.059, 9.268, 16.937], [6.823, 6.192, 18.02], [2.26, 7.652, 15.139]]}, "structure_after_r2SCAN": {"cell_angstrom": [10.5, 10.5, 28.0], "elements": "O O O O O O Si Si Si O O O Si O Si Si Si Si O O O O O Si O O O Si O O Si O O O Si O O O Si O O Si O O O O O Si Si O Si O O O O O Si O O Si O Si O Si Si Si O O Si O O O O Hf Hf O Hf Hf O O Hf O O O Hf O O O O O O O Hf O Hf O O O O O Hf Hf O O O Hf Hf Hf O Hf O Hf O O O Hf O Hf O O O O O Hf O O O O O Hf O O Hf O Hf O O O Hf O O Hf Hf O In O In In O O In O O O", "tags": "1100110000001101000110000111010110110110110000010000101110000101010101111222211212222121212221212122212221121111211212122121111222121111111122121111111111", "positions_angstrom": [[2.792, 9.4, 13.309], [3.583, 5.449, 10.876], [2.245, 6.961, 6.099], [9.739, 0.756, 5.313], [2.296, 0.5, 11.261], [8.43, 0.209, 10.557], [4.377, 3.445, 6.881], [8.325, 4.834, 6.661], [2.793, 5.748, 7.028], [3.972, 4.904, 6.248], [1.731, 2.239, 8.951], [9.006, 8.667, 5.64], [5.153, 0.088, 9.223], [3.688, 0.725, 9.287], [6.05, 4.673, 8.889], [8.125, 8.65, 13.04], [5.438, 9.182, 6.717], [8.047, 7.608, 6.438], [8.058, 1.578, 7.083], [3.036, 2.886, 11.157], [3.893, 8.023, 10.388], [2.16, 9.079, 7.85], [0.265, 2.458, 6.889], [9.608, 6.411, 8.672], [4.755, 3.789, 8.441], [6.936, 3.817, 9.91], [1.716, 4.246, 18.497], [9.755, 9.966, 11.156], [3.973, 8.956, 6.042], [9.384, 6.524, 15.12], [6.451, 1.424, 6.961], [6.717, 1.879, 11.772], [9.897, 5.58, 12.792], [10.213, 9.863, 7.52], [0.162, 5.915, 11.408], [8.974, 3.095, 11.47], [1.187, 9.284, 5.442], [5.629, 6.112, 9.476], [2.608, 9.1, 14.934], [9.506, 5.06, 7.774], [9.555, 6.127, 10.244], [0.886, 5.174, 17.418], [5.422, 9.258, 8.36], [1.712, 4.614, 7.499], [3.032, 2.526, 6.767], [6.487, 8.022, 6.311], [5.645, 2.652, 6.249], [4.091, 6.553, 9.791], [9.346, 2.083, 6.223], [3.34, 6.514, 8.34], [2.411, 8.58, 6.314], [6.914, 4.845, 7.508], [7.146, 9.934, 12.74], [8.411, 7.38, 8.046], [0.432, 9.488, 10.021], [-0.053, 0.375, 12.307], [2.679, 1.648, 10.14], [0.404, 7.352, 8.443], [8.251, 6.157, 5.724], [1.647, 2.975, 7.522], [6.047, 0.08, 6.157], [2.602, 4.412, 11.616], [5.942, 1.275, 8.494], [7.387, 3.328, 11.377], [10.173, 9.781, 5.899], [7.019, 0.34, 11.418], [8.738, 3.546, 5.739], [5.725, 10.275, 10.672], [0.667, 8.96, 8.464], [3.946, 9.293, 15.778], [1.118, 4.673, 10.997], [7.385, 7.248, 13.159], [9.766, 4.789, 17.321], [1.515, 4.539, 20.938], [8.512, 4.533, 20.944], [-0.237, 0.397, 20.646], [-0.232, 7.122, 22.039], [5.815, 4.471, 17.076], [3.368, 1.858, 14.222], [6.766, 5.648, 20.659], [7.17, 1.321, 18.439], [6.766, 0.399, 20.653], [5.017, 5.978, 22.47], [-0.253, 3.119, 20.455], [3.264, 1.869, 22.039], [6.696, 0.416, 16.748], [1.513, 0.729, 22.456], [9.297, 1.275, 17.554], [5.012, 3.167, 22.423], [6.962, 5.271, 15.521], [1.523, 8.422, 22.402], [3.282, 8.371, 20.45], [-0.241, 1.87, 22.038], [1.441, 5.066, 15.871], [3.273, 7.124, 22.038], [8.952, 1.285, 15.014], [8.518, 8.42, 22.416], [6.886, 4.393, 12.475], [1.519, 5.982, 22.462], [1.506, 3.169, 22.405], [5.018, 9.784, 20.934], [8.282, 6.383, 16.684], [8.514, 0.724, 22.464], [3.267, 0.399, 20.644], [5.023, 8.42, 22.414], [3.432, 3.002, 18.357], [-0.019, 8.261, 18.407], [5.018, 4.533, 20.946], [7.46, 8.282, 16.475], [1.983, 0.869, 13.28], [5.185, 1.781, 18.377], [2.352, 3.401, 14.925], [5.009, 0.724, 22.461], [1.592, 10.423, 15.222], [1.009, 6.7, 17.923], [6.762, 1.87, 22.046], [7.398, 3.186, 17.41], [8.514, 9.783, 20.936], [1.136, 7.145, 11.909], [8.521, 5.977, 22.468], [3.272, 3.12, 20.457], [5.233, 9.466, 18.745], [3.27, 5.646, 20.654], [8.447, 10.054, 15.977], [9.202, 8.585, 11.789], [4.888, 4.358, 18.834], [8.98, 3.783, 14.553], [8.505, 3.167, 22.421], [6.76, 3.117, 20.46], [1.516, 9.788, 20.93], [8.736, 7.238, 18.478], [-0.236, 5.645, 20.653], [6.769, 8.237, 18.399], [2.736, 1.254, 17.564], [0.851, 0.588, 17.103], [3.964, 3.734, 16.441], [8.143, 9.848, 18.812], [1.228, 9.861, 18.741], [9.272, 2.947, 16.327], [0.805, 2.531, 16.292], [-0.238, 8.37, 20.453], [6.77, 7.124, 22.045], [7.988, 5.428, 13.718], [6.772, 8.368, 20.455], [4.515, 10.623, 17.161], [2.555, 4.639, 13.253], [9.462, 2.17, 13.195], [0.776, 6.369, 14.237], [8.917, 9.122, 14.337], [0.963, 2.53, 13.647], [2.348, 8.756, 11.383], [-0.33, 9.369, 16.767], [6.39, 6.27, 17.804], [1.918, 7.702, 15.152]]}, "run_times": ["melt and quench of 2 cells with the learned potential PET-MAD, 64 runs (154 atoms): 1,990 to 5,156 s each on 4 vCPUs (AMD EPYC, Intel Xeon).", "r²SCAN relaxation, 127 runs (154 atoms): 94 to 569 s each on 16 vCPUs (AMD EPYC, Intel Xeon).", "HSE06 single point, 4 runs (154 atoms): 332 to 412 s each on 16 vCPUs (AMD EPYC)."]}